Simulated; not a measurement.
{"formula": "LiPtBi2", "space_group": "P-3m1", "property": "plasma frequency and Fermi velocity", "method": {"name": "r²SCAN", "program": "The DFT code and BoltzTraP2 26.3.1", "known_error": "In our tests on 28 metals, its plasma frequencies missed the measured ones by 13% in the median and were mostly too high, most of all in the magnets Fe and FeSn, at 1.7 and 2.6 times the measured."}, "notes": ["BoltzTraP2 interpolated the bands from 231 irreducible k-points. The sums over the Fermi surface are at 300 K, without spin–orbit coupling. The plasma frequency is Drude's, unscreened. All electrons are taken to have one mean free path λ, which isn't calculated. Correlations that make electrons heavier are left out."], "structure": {"cell": {"a": 4.387, "c": 5.59}, "sites": [["Li", "1a", 0, 0, 0], ["Pt", "1b", 0, 0, 0.5], ["Bi", "2d", "1/3", "2/3", 0.2799]], "relaxed_in": "r²SCAN", "starting_structure": "a calculated one, made by putting other elements into a structure from the Materials Project or the Crystallography Open Database and relaxing it with the learned potential PET-OMat"}, "values": {"plasma_frequency_eV": 5.27, "rms_fermi_velocity_1e5_m_per_s": 9.33, "resistivity_times_mean_free_path_1e-16_ohm_m2": 17.1, "lowest_plasma_frequency_eV": 3.91, "highest_plasma_frequency_eV": 5.84, "resistivity_times_mean_free_path_along_best_axis_1e-16_ohm_m2": 14.1, "resistivity_times_mean_free_path_along_worst_axis_1e-16_ohm_m2": 29.5}, "ground_state": {"method": "r²SCAN", "program": "dft", "energy_above_hull_meV_per_atom": 0, "magnetic_order": "none"}, "notes_on_the_results": {"notes": ["The plasma frequency is 5.84 eV in the ab plane and 3.91 along c, with a root mean square of 5.27. On their own k-mesh, these sums have 0.28 states per eV and atom at the Fermi level.", "The resistivity times λ is 14.1 × 10⁻¹⁶ Ω m² in the ab plane and 29.5 along c, with a harmonic mean of 17.1."]}, "run_times": {"this_property": ["r²SCAN single point with band energies, 3 runs (4 atoms, 486 k-points): from 12 s (bands at 320 k-points) to 15 s (bands at 231 k-points) on 4 vCPUs (Intel Xeon), summing to 40 s.", "BoltzTraP2, band interpolation and Boltzmann transport, 2 runs (4 atoms, 5 bands): 9 s (101 irreducible k-points) and 11 s (231 irreducible k-points) on 4 vCPUs (AMD EPYC).", "Together these used 4.0 vCPU-minutes."]}}